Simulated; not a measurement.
{"reaction": "InH2(NH2) → InH2 + NH2", "what": "Loss of NH2 from amidodihydridoindium as a radical, in the gas", "ligands": {"NH2": "amido"}, "about": "Each species is calculated as one uncharged molecule in vacuum, in its lowest form found, whatever its form in a real solid, liquid or vapour. Molecules are chosen to fill series, and some have never been made.", "series": ["Loss of NH2 from MH2(NH2) as a radical, in the gas", "Loss of X from InH2X as a radical, in the gas", "Loss of NH2 from In(NH2)Z2 as a radical, in the gas"], "method": {"program": "The DFT code, in Gaussian basis sets, with all electrons and scalar relativity (X2C).", "structures": "Shapes, conformers and spins were searched with the learned potential OrbMol-v2. The lowest few of each spin were then relaxed in PBE0-D3(BJ), which also gave the harmonic vibrations. That used x2c-TZVPPall on C and H, and the energies' basis on other atoms.", "energies": "Single points on those structures, each with a search for lower electronic states, in x2c-TZVPPall (quadruple zeta from K on) with added diffuse functions, and with no counterpoise correction. Open shells are unrestricted, and so is a singlet where that lowers it. Each species has the spin that is lowest in ωB97M-V, which is the main method. ωB97M(2) is a double hybrid.", "CCSD(T)": "On restricted Hartree–Fock orbitals, in x2c-TZVPPall, plus MP2's change on going to x2c-QZVPPall with added diffuse functions. Hf to Hg instead have cc-pwCVTZ-PP and cc-pwCVQZ-PP, with core potentials. The valence is correlated, with any shells just under it, and the rest is frozen. It isn't extrapolated to a complete basis.", "thermal_terms": "An ideal gas at 1 bar, of rigid rotors with PBE0-D3(BJ)'s unscaled harmonic vibrations. The entropy of modes under about 100 cm⁻¹ is damped by Grimme's formula. Only one conformer counts, so entropies and free energies of floppy molecules are rough. All the methods share these terms, and the spin–orbit shift.", "charges_and_bond_orders": "Intrinsic charges and spin populations come from the DFT code's own form of intrinsic atomic orbitals, and bond orders are Wiberg–Mayer indices in similar orbitals.", "spin_orbit_coupling": "Its shift is that of self-consistent two-component PBE0, in a triple-zeta basis with spin–orbit core potentials on heavy atoms. A light degenerate radical has its first-order lowering instead, and a free F, Cl or Br atom has its hydride's shift plus that lowering (an atom's from the DFT code's built-in PBE atom)."}, "check_against_measurements": "This reaction counts as unchecked, as the check had too few cases like it. On 36 measured main-group bond enthalpies (nearly all to H, halogens or alkyls, and none of them to Ga or In), ωB97M-V is off by a mean of 10 kJ/mol (3.1%), and passes the marks that were set beforehand.", "check_of_the_search": "Of 139 random reactions that were searched again, with 2.5 times the effort and other random starts, 0 of 263 species and 2 of 32 saddles came out over 4 kJ/mol lower. The largest fall in a barrier was 41 kJ/mol (13%). The reaction enthalpies moved by a mean of 0.1 kJ/mol (0.04%). That leaves out 1 whose repeat hadn't ended.", "products_less_reactants": {"enthalpy_at_298_K_kJ_per_mol": {"ωB97M-V": 326.9, "PBE0-D3(BJ)": 313.1, "r²SCAN-D4": 305.1, "ωB97M(2)": 331.4, "CCSD(T)": 325.1}, "agreement": "The 5 values agree on its sign. They span 26 kJ/mol, or 8% of ωB97M-V's.", "its_parts_kJ_per_mol": {"ωB97M-V electronic energy": 343.5, "spin–orbit shift": -0.3, "PBE0-D3(BJ) zero-point energy": -21.6, "heating to 298 K": 5.3}, "PBE0-D3(BJ)_entropy_at_298_K_J_per_mol_K": 147, "ωB97M-V_Gibbs_energy_at_1_bar_kJ_per_mol": {"298 K": 283, "500 K": 253, "700 K": 225}, "D3(BJ)_dispersion's_part_of_PBE0's_value_kJ_per_mol": 3.3}, "the_broken_bond_in_PBE0-D3(BJ)": {"ligand": "NH2", "distances_Å": {"In–N": 2.009}, "bond_order": 1.03, "relaxed_force_constant_N_per_m": 306, "ligand's_intrinsic_charge_e": -0.37, "ligand's_Bader_charge_e": -0.56, "electronic_energy_to_part_the_unrelaxed_fragments_kJ_per_mol": 337, "their_relaxation_afterwards_kJ_per_mol": {"the rest": -4, "the ligand": -5}}, "ceilings_on_the_rate": {"method": "A rough ceiling, as no path was searched: the equilibrium constant, times the rate at which the two products would rejoin if every collision of hard spheres 5 Å across did so, and at most kT/h. A barrier to rejoining, a change of spin or the need to line up makes the real rate lower, perhaps by powers of ten. It's the forward rate alone, in the high-pressure limit, so a small molecule at a reactor's pressure can be far slower, and a surface far faster. The rates aren't checked against measurements, and an error of 10 kJ/mol changes one 8-fold at 300 °C. The methods share their entropies, whose error can be tenfold too, and isn't in the spread.", "200 °C": {"log10_of_the_rate_per_s": {"ωB97M-V": -18.4, "PBE0-D3(BJ)": -16.9, "r²SCAN-D4": -16.0, "ωB97M(2)": -18.9, "CCSD(T)": -18.2}, "spread_across_methods_in_powers_of_ten": 2.9, "in_ωB97M-V": {"set_by": "the products' parting", "ΔH_kJ_per_mol": 326, "log10_of_the_prefactor_of_exp(−ΔH/RT)_per_s": 17.6}}, "300 °C": {"log10_of_the_rate_per_s": {"ωB97M-V": -12.2, "PBE0-D3(BJ)": -10.9, "r²SCAN-D4": -10.2, "ωB97M(2)": -12.6, "CCSD(T)": -12.0}, "spread_across_methods_in_powers_of_ten": 2.4, "in_ωB97M-V": {"set_by": "the products' parting", "ΔH_kJ_per_mol": 325, "log10_of_the_prefactor_of_exp(−ΔH/RT)_per_s": 17.5}}, "400 °C": {"log10_of_the_rate_per_s": {"ωB97M-V": -7.8, "PBE0-D3(BJ)": -6.7, "r²SCAN-D4": -6.1, "ωB97M(2)": -8.1, "CCSD(T)": -7.7}, "spread_across_methods_in_powers_of_ten": 2.0, "in_ωB97M-V": {"set_by": "the products' parting", "ΔH_kJ_per_mol": 324, "log10_of_the_prefactor_of_exp(−ΔH/RT)_per_s": 17.4}}}, "species": [{"species": "InH2(NH2)", "name": "amidodihydridoindium", "formula": "H4InN", "spin": "singlet", "starts_relaxed": {"by the learned potential": 24, "by DFT, until clearly higher": 3}, "in_PBE0-D3(BJ)": {"bonds_to_the_centre": [{"ligand": "H", "count": 2, "distances_Å": {"In–H": 1.713}, "bond_order": 0.93, "relaxed_force_constant_N_per_m": 196, "ligand's_intrinsic_charge_e": -0.18}, {"ligand": "NH2", "count": 1, "distances_Å": {"In–N": 2.009}, "bond_order": 1.03, "relaxed_force_constant_N_per_m": 306, "ligand's_intrinsic_charge_e": -0.37}], "angles_degrees": {"H–In–H": [130], "H–In–N": [115]}, "centre's_charge_e": {"intrinsic": 0.73, "Bader": 1.26}, "dipole_moment_D": 0.3, "highest_filled_level_eV": -6.99, "orbital_gap_eV": 5.84, "zero_point_energy_kJ_per_mol": 95.4, "entropy_at_298_K_J_per_mol_K": 282, "strongest_harmonic_infrared_bands_[cm⁻¹,km/mol]": [[143, 184], [356, 37], [542, 253], [693, 77], [1847, 327]], "atoms_Å": "In 0.000 0.000 0.000; H 0.043 -1.490 -0.843; H 1.155 1.263 0.074; N -1.668 0.315 1.074; H -1.846 1.141 1.620; H -2.439 -0.329 1.130"}}, {"species": "InH2", "name": "indium dihydride", "formula": "H2In", "spin": "doublet", "⟨S²⟩_in_ωB97M-V": 0.753, "starts_relaxed": {"by the learned potential": 8, "by DFT, until clearly higher": 3}, "in_PBE0-D3(BJ)": {"bonds_to_the_centre": [{"ligand": "H", "count": 2, "distances_Å": {"In–H": 1.758}, "bond_order": 0.94, "relaxed_force_constant_N_per_m": 160, "ligand's_intrinsic_charge_e": -0.17}], "angles_degrees": {"H–In–H": [121]}, "centre's_charge_e": {"intrinsic": 0.35, "Bader": 0.72}, "centre's_intrinsic_spin_population": 0.8, "dipole_moment_D": 0.42, "highest_filled_level_eV": -5.42, "orbital_gap_eV": 2.86, "zero_point_energy_kJ_per_mol": 23.4, "entropy_at_298_K_J_per_mol_K": 234, "strongest_harmonic_infrared_bands_[cm⁻¹,km/mol]": [[605, 144], [1625, 130], [1686, 473]], "atoms_Å": "In 0.000 0.000 0.000; H 0.752 0.451 -1.524; H 0.871 -0.969 1.181"}}, {"species": "NH2", "name": "aminyl radical", "formula": "H2N", "smiles": "[NH2]", "spin": "doublet", "⟨S²⟩_in_ωB97M-V": 0.753}], "run_times": ["search over shapes, conformers and spins, with the learned potential OrbMol-v2, 3 runs (3 to 6 atoms): 9 to 33 s each on 4 vCPUs (AMD EPYC).", "PBE0-D3(BJ) relaxations and vibrations, in the DFT code, 3 runs (3 to 6 atoms): 11 to 124 s each on 4 vCPUs (AMD EPYC).", "single points in four functionals, with PBE0's charges and bond orders, in the DFT code, 3 runs (3 to 6 atoms): 13 to 40 s each on 4 vCPUs (AMD EPYC).", "PBE0 single points without and with spin–orbit coupling, in the DFT code, 3 runs (3 to 6 atoms): 5 to 9 s each on 4 vCPUs (AMD EPYC).", "CCSD(T) in a triple-zeta basis, and MP2 in a quadruple-zeta one, in the DFT code (6 atoms): 16 s on 8 vCPUs (AMD EPYC).", "CCSD(T) in a triple-zeta basis, and MP2 in a quadruple-zeta one, in the DFT code, 2 runs (3 atoms): 6 to 17 s each on 4 vCPUs (AMD EPYC).", "PBE0-D3(BJ) single points of the two unrelaxed fragments, in the DFT code (3 atoms): 8 s on 4 vCPUs (AMD EPYC)."]}